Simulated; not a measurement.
{"formula": "Li2VI4", "space_group": "Cmmm", "property": "magnetic ground state among collinear orders", "method": {"name": "r²SCAN+U+rVV10 (U = 1 eV on V)", "program": "dft", "known_error": "On oxides and halides with a U in our tests, it told rightly whether a magnet has a net moment or is an antiferromagnet in 158 of 184, missed measured ordered moments by 0.3 μB on average, and gave an order to 10 of 11 that really have none. Its competing phases and elements may have used any of our builds. Put on one zero, their energies agreed within 0.13 meV per atom in nine of ten, but about one magnetic run in fifty ended in another state."}, "notes": ["The moments are spins alone, and a site's is that within a sphere whose radius is about 0.4 of its atom's shortest bond.", "The values with spin–orbit coupling rest on a further run, with no atom moved and the spins started along c. All the others leave it out.", "In our tests on five chlorides and bromides, the gap in r²SCAN with a U was up to 1.5 eV too narrow."], "caution": "Some of these results are doubtful; see the notes after them.", "values": {"magnetic_order": "antiferromagnetic", "kind_of_order_is_decided_in_this_method": true, "net_moment_μB_per_formula_unit": 0.0, "site_moments_μB": {"V": [2.71, -2.71]}, "with_spin_orbit": {"sizes_of_spin_moments_μB": {"V": 2.71}}, "without_it_on_the_same_k_points": {"sizes_of_spin_moments_μB": {"V": 2.71}}, "list_of_orders": [{"order": "the ground state's order (spins opposed in none of the V–V pairs at 4.15 Å and all at 7.24 Å)", "energy_meV_per_magnetic_atom": -0.8}, {"order": "spins opposed in none of the V–V pairs at 4.15 Å and 3/4 at 7.24 Å", "energy_meV_per_magnetic_atom": -0.6}, {"order": "spins opposed in none of the V–V pairs at 4.15 Å and half at 7.24 Å", "energy_meV_per_magnetic_atom": -0.4}, {"order": "spins opposed in none of the V–V pairs at 4.15 Å and 1/4 at 7.24 Å", "energy_meV_per_magnetic_atom": -0.2}, {"order": "parallel spins", "energy_meV_per_magnetic_atom": 0}, {"order": "spins opposed in all of the V–V pairs at 4.15 Å and none at 7.24 Å", "energy_meV_per_magnetic_atom": 3.9}]}, "structure": {"cell": {"a": 8.385, "b": 11.809, "c": 4.151}, "sites": [["Li", "4e", 0.25, 0.25, 0], ["V", "2c", 0.5, 0, 0.5], ["I", "4g", 0.2617, 0, 0], ["I", "4j", 0, 0.2563, 0.5]], "relaxed_in": "r²SCAN+U+rVV10 (U = 1 eV on V)", "starting_structure": "a calculated one, made by putting other elements into a structure from the Materials Project or the Crystallography Open Database and relaxing it with the learned potential PET-OMat"}, "ground_state": {"method": "r²SCAN+U+rVV10", "program": "dft", "energy_above_hull_meV_per_atom": 3}, "notes_on_the_results": {"notes": ["By their coarse meshes of k-points, the list's energies can be several meV off.", "Spins are parallel out to 4.15 Å, and opposed in all of the V–V pairs at 7.24 Å and in none at 8.30 Å. The spins form alternating (010) layers, 5.9 Å apart.", "This is the lowest state found from ten collinear starts. The list's distances and energies, per V, are from rougher runs with fewer k-points, on the structure relaxed from parallel spins. With the full k-points, and relaxed only where that promised a gain, this state lies 0.8 meV per V below parallel spins. Relaxing this order promised next to no gain, so its structure is the one to which the parallel start relaxed. The list leaves out further states, from +1.3 up."]}}